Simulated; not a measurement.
{"formula": "Zn2InPN4", "space_group": "Pmn2_1", "property": "phonon spectrum", "method": {"name": "harmonic phonons by finite displacements in r²SCAN", "program": "The DFT code for the forces and phonopy 4.13 for the interpolation, with our own scripts for the force constants and sums", "known_error": "In our tests of r²SCAN on insulators without moments, the highest optical frequency at Γ, without any longitudinal shift, was typically 1.3% from the measured one (91 crystals) and the entropy at 298 K 1.2% (62), with nine in ten within about 6 and 4%, but one soft polar mode was 30% too low."}, "notes": ["The force constants are from frozen waves at 8 distinct wavevectors, on a superlattice that is at least 10 Å across.", "The LO–TO splitting is from Born charges and ε∞ found by perturbation theory with r²SCAN.", "The optical frequencies at Γ are without the shift of the longitudinal modes.", "The sums over the modes are given whether or not the crystal survives to each temperature, and leave out anharmonicity and thermal expansion.", "An instability between the calculated wavevectors could be missed, as could a weak one to a uniform strain.", "The Debye temperature is that of a Debye spectrum with the same mean frequency, and can lie far from the usual one, which rests on the sound waves.", "The dispersion's lines are in the reciprocal axes of the conventional cell, and run from Γ up to the wave that doubles the primitive cell. A point with * is interpolated, which is least sure for the lowest branches, and can make a real mode imaginary. At ζ = 0 the longitudinal modes have their shift for that direction.", "Wavevectors q are in the reciprocal axes of the conventional cell.", "The remaining notes are on the crystal's structure and ground state.", "The gap in r²SCAN is typically 20 to 30% too narrow, by our tests."], "structure": {"cell": {"a": 6.389, "b": 5.513, "c": 5.226}, "sites": [["Zn", "4b", 0.2477, 0.1694, 0], ["In", "2a", 0, 0.3476, 0.4986], ["P", "2a", 0, 0.6806, 0.0015], ["N", "2a", 0, 0.3912, 0.9101], ["N", "2a", 0, 0.6958, 0.3169], ["N", "4b", 0.2095, 0.8222, 0.8866]], "relaxed_in": "r²SCAN", "starting_structure": "a calculated one from the Alexandria database"}, "values": {"has_imaginary_modes": false, "highest_frequency_cm-1": 959, "optical_frequencies_at_gamma_cm-1": [113, 113, 120, 132, 146, 158, 167, 167, 179, 185, 188, 193, 196, 206, 217, 327, 327, 332, 360, 365, 388, 424, 471, 474, 484, 485, 506, 564, 574, 584, 595, 610, 613, 623, 634, 651, 652, 827, 831, 856, 863, 864, 877, 883, 897], "highest_longitudinal_frequency_at_gamma_cm-1": 959, "frequencies_at_zone_boundary_cm-1": {"q = (0, 1/2, 0)": [83, 84, 90, 111, 111, 131, 135, 138, 151, 154, 157, 181, 189, 194, 199, 203, 205, 208, 343, 344, 357, 360, 369, 381, 429, 458, 469, 484, 486, 499, 564, 578, 584, 586, 607, 621, 633, 649, 651, 669, 832, 836, 862, 863, 876, 883, 886, 943], "q = (1/2, 0, 0)": [90, 90, 93, 93, 141, 141, 156, 156, 160, 160, 165, 165, 180, 180, 194, 194, 211, 211, 344, 344, 352, 352, 361, 361, 462, 462, 478, 478, 490, 490, 567, 567, 591, 591, 622, 622, 640, 640, 656, 656, 835, 835, 862, 862, 880, 880, 925, 925], "q = (0, 0, 1/2)": [92, 92, 95, 95, 114, 114, 129, 129, 155, 155, 166, 166, 188, 188, 193, 193, 218, 218, 354, 354, 357, 357, 375, 375, 462, 462, 469, 469, 478, 478, 575, 575, 589, 589, 632, 632, 634, 634, 650, 650, 844, 844, 845, 845, 880, 880, 928, 928], "q = (1/2, 1/2, 0)": [101, 101, 112, 112, 125, 125, 137, 137, 160, 160, 169, 169, 196, 196, 203, 203, 215, 215, 344, 344, 356, 356, 362, 362, 452, 452, 459, 459, 503, 503, 569, 569, 594, 594, 623, 623, 628, 628, 658, 658, 837, 837, 867, 867, 879, 879, 915, 915], "q = (1/2, 0, 1/2)": [105, 105, 111, 111, 134, 134, 142, 142, 148, 148, 168, 168, 183, 183, 202, 202, 223, 223, 357, 357, 357, 357, 366, 366, 461, 461, 468, 468, 477, 477, 573, 573, 604, 604, 621, 621, 638, 638, 650, 650, 838, 838, 854, 854, 889, 889, 920, 920], "q = (0, 1/2, 1/2)": [108, 108, 111, 111, 127, 127, 131, 131, 148, 148, 165, 165, 180, 180, 188, 188, 232, 232, 358, 358, 365, 365, 374, 374, 453, 453, 476, 476, 476, 476, 570, 570, 590, 590, 625, 625, 633, 633, 658, 658, 846, 846, 856, 856, 886, 886, 912, 912], "q = (1/2, 1/2, 1/2)": [111, 111, 116, 116, 134, 134, 144, 144, 154, 154, 173, 173, 179, 179, 185, 185, 241, 241, 357, 357, 360, 360, 373, 373, 456, 456, 468, 468, 479, 479, 572, 572, 584, 584, 619, 619, 648, 648, 653, 653, 859, 859, 866, 866, 880, 880, 903, 903]}, "dispersion_cm-1": {"(ζ, 0, 0)": {"ζ = 0": [0, 0, 0, 113, 113, 120, 132, 146, 158, 167, 168, 179, 185, 188, 193, 196, 206, 217, 327, 327, 360, 365, 386, 388, 424, 471, 474, 484, 485, 506, 564, 574, 585, 595, 613, 623, 634, 648, 651, 652, 827, 856, 863, 864, 877, 883, 897, 935], "ζ = 1/4*": [49, 50, 89, 115, 117, 134, 142, 147, 154, 157, 174, 176, 180, 189, 192, 197, 207, 214, 333, 333, 357, 360, 375, 377, 442, 468, 470, 487, 488, 499, 564, 574, 586, 595, 616, 625, 635, 644, 654, 655, 829, 846, 862, 863, 878, 884, 906, 934], "ζ = 1/2": [90, 90, 93, 93, 141, 141, 156, 156, 160, 160, 165, 165, 180, 180, 194, 194, 211, 211, 344, 344, 352, 352, 361, 361, 462, 462, 478, 478, 490, 490, 567, 567, 591, 591, 622, 622, 640, 640, 656, 656, 835, 835, 862, 862, 880, 880, 925, 925]}, "(0, ζ, 0)": {"ζ = 0": [0, 0, 0, 113, 113, 120, 132, 145, 158, 167, 167, 179, 185, 188, 193, 196, 206, 217, 327, 332, 360, 365, 383, 388, 424, 473, 474, 484, 485, 506, 564, 574, 584, 597, 610, 613, 634, 651, 652, 670, 827, 831, 863, 864, 873, 877, 891, 953], "ζ = 1/4*": [50, 55, 95, 106, 120, 125, 128, 140, 157, 158, 162, 169, 184, 184, 195, 199, 210, 223, 333, 338, 357, 373, 375, 380, 427, 462, 476, 482, 489, 499, 563, 576, 585, 590, 609, 618, 633, 650, 652, 669, 832, 832, 862, 863, 876, 878, 889, 948], "ζ = 1/2": [83, 84, 90, 111, 111, 131, 135, 138, 151, 154, 157, 181, 189, 194, 199, 203, 205, 208, 343, 344, 357, 360, 369, 381, 429, 458, 469, 484, 486, 499, 564, 578, 584, 586, 607, 621, 633, 649, 651, 669, 832, 836, 862, 863, 876, 883, 886, 943]}, "(0, 0, ζ)": {"ζ = 0": [0, 0, 0, 113, 113, 120, 132, 145, 158, 167, 167, 179, 185, 188, 193, 196, 207, 217, 327, 332, 359, 365, 386, 388, 424, 471, 474, 484, 485, 506, 564, 575, 584, 595, 610, 623, 634, 651, 652, 664, 829, 831, 856, 863, 874, 883, 897, 959], "ζ = 1/4*": [53, 57, 106, 109, 115, 117, 128, 140, 150, 152, 165, 165, 184, 189, 190, 196, 201, 234, 337, 342, 361, 364, 381, 382, 435, 470, 472, 480, 481, 493, 568, 580, 581, 594, 619, 624, 639, 645, 647, 660, 833, 835, 853, 857, 875, 884, 905, 950], "ζ = 1/2": [92, 92, 95, 95, 114, 114, 129, 129, 155, 155, 166, 166, 188, 188, 193, 193, 218, 218, 354, 354, 357, 357, 375, 375, 462, 462, 469, 469, 478, 478, 575, 575, 589, 589, 632, 632, 634, 634, 650, 650, 844, 844, 845, 845, 880, 880, 928, 928]}}, "density_of_states": {"bin_width_cm-1": 50, "percent_of_modes": [0, 3, 14, 16, 4, 0, 2, 10, 1, 11, 0, 8, 9, 4, 0, 0, 4, 9, 3, 0]}, "mean_frequency_cm-1": 435, "mean_frequency_by_element_cm-1": {"Zn": 188, "In": 162, "P": 550, "N": 599}, "debye_temperature_of_the_mean_frequency_K": 835, "widest_gap_cm-1": 157, "branch_groups": [{"branches": 18, "range_cm-1": [0, 241], "kinetic_energy_percent": {"Zn": 61, "In": 30}}, {"branches": 6, "range_cm-1": [327, 388], "kinetic_energy_percent": {"P": 42, "N": 41, "Zn": 13}}, {"branches": 6, "range_cm-1": [424, 506], "kinetic_energy_percent": {"N": 92}}, {"branches": 10, "range_cm-1": [563, 670], "kinetic_energy_percent": {"N": 88, "P": 10}}, {"branches": 8, "range_cm-1": [827, 959], "kinetic_energy_percent": {"N": 76, "P": 23}}], "zero_point_energy_meV_per_atom": 81.0, "vibrational_free_energy_meV_per_atom": {"50 K": 81, "100 K": 80, "200 K": 72, "298 K": 57, "600 K": -20, "1000 K": -175}, "vibrational_entropy_J_per_K_mol_atoms": {"50 K": 1.0, "100 K": 4.2, "200 K": 11.1, "298 K": 17.1, "600 K": 31.1, "1000 K": 43.0}, "isochoric_heat_capacity_J_per_K_mol_atoms": {"50 K": 2.6, "100 K": 7.0, "200 K": 13.1, "298 K": 17.2, "600 K": 22.2, "1000 K": 23.9}, "isochoric_specific_heat_at_298_K_J_per_g_K": 0.413, "mean_on_site_force_constant_N_per_m": {"Zn": 164, "In": 244, "P": 667, "N": 329}, "rms_displacement_along_one_axis_at_298_K_Å": {"Zn": 0.071, "In": 0.066, "P": 0.054, "N": 0.066}, "rms_displacement_along_one_axis_at_0_K_Å": {"Zn": 0.04, "In": 0.034, "P": 0.037, "N": 0.05}, "rms_displacement_by_axis_at_298_K_Å": {"Zn": {"a": 0.073, "b": 0.069, "c": 0.071}, "In": {"a": 0.063, "b": 0.068, "c": 0.067}, "P": {"a": 0.053, "b": 0.054, "c": 0.054}, "N": {"a": 0.066, "b": 0.066, "c": 0.066}}}, "ground_state": {"method": "r²SCAN", "program": "dft", "energy_above_hull_meV_per_atom": 0, "magnetic_order": "none"}, "notes_on_the_results": {"notes": ["The zone's boundary is listed only where a wave doubles the cell. The softest mode there has 57% of its kinetic energy on In, 24% on Zn and 12% on N, and moves the atoms mostly along c. In moves furthest."]}, "run_times": {"this_property": ["r²SCAN single point (16 atoms, 128 k-points): 19 s on 4 vCPUs (AMD EPYC).", "r²SCAN single point, 118 runs: from 9 s (16 atoms, 128 k-points) to 28 s (32 atoms, 64 k-points) on 16 vCPUs (AMD EPYC), summing to 37 min.", "r²SCAN DFPT permittivity and Born charges with their ground state (16 atoms, 96 k-points, further k-points of its own for the field's response): 20 s on 16 vCPUs (AMD EPYC).", "phonopy, phonon spectrum and thermal properties from given force constants (16 atoms): 4 s on 4 vCPUs (AMD EPYC).", "phonopy, phonon density of states from given force constants (16 atoms): 2 s on 4 vCPUs (AMD EPYC).", "phonopy, phonon dispersion from given force constants (16 atoms): 2 s on 4 vCPUs (AMD EPYC).", "Together these used 10 vCPU-hours."]}}